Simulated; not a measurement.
{"formula": "EuGaTeO6", "space_group": "P312", "property": "Mössbauer parameters", "of": {"nucleus": "151Eu"}, "method": {"name": "r²SCAN", "program": "dft", "known_error": "In our tests its isomer shifts missed 26 measured ones by 1.3 mm/s on average, of a range of 14."}, "notes": ["The parameters are for atoms at rest. Velocities are for the γ ray of 21.54 keV. The coupling is eQVzz, for the ground level's tabulated quadrupole moment Q of +903 mb (Stone, IAEA, INDC(NDS)-0833, 2021).", "The isomer shift is against EuF₃, from the density at the nucleus by a straight line that is fitted to the measured shifts of 26 sites. It spreads the shifts of Eu(II) about half as widely again as they are measured. For Eu(III) it has held only in oxides and a fluoride. Beside Cl and Br, r²SCAN left that ion partly divalent, and its shift 4 mm/s too low. We haven't compared this nucleus's calculated couplings with measured ones.", "Spin–orbit coupling is left out, which can move the gradients at and beside Eu and Te. In our tests it moved some heavy elements' by next to nothing, and Bi's in Bi₂Se₃ by over half.", "The gradients are those of the magnetic state, whose order, uneven filling of the orbitals or slight distortion can give a site a gradient or an asymmetry that the structure's symmetry forbids.", "The line was fitted to shifts from −13.6 to +0.8 mm/s, so one outside that range may be further off.", "The remaining notes are on the crystal's structure and ground state.", "r²SCAN puts Eu's filled 4f levels too high, which narrows the gap of a compound of divalent Eu or closes it, and its volume can be 5% too small. It also binds trivalent Eu too weakly, by about 0.6 eV for each Eu atom beyond its usual error, in our test against measurement.", "Beside the open 4f shell of trivalent Ce, Eu or Yb, the gap in r²SCAN usually opens at the 4f levels, and was 4 to 8 times too narrow in our tests on five oxides.", "r²SCAN can choose the wrong magnetic order, or give one to a crystal that really has none."], "caution": "The crystal's structure or ground state is in some doubt; see the notes after the results.", "values": {"sites": {"Eu": {"isomer_shift_mm_per_s": 1.3, "quadrupole_coupling_mm_per_s": null}}}, "structure": {"cell": {"a": 5.122, "c": 5.02}, "sites": [["Eu", "1a", 0, 0, 0], ["Ga", "1d", "1/3", "2/3", 0.5], ["Te", "1f", "2/3", "1/3", 0.5], ["O", "6l", 0.3704, 0.0081, 0.7149]], "relaxed_in": "r²SCAN", "starting_structure": "a calculated one, made by putting other elements into a structure from the Materials Project or the Crystallography Open Database and relaxing it with the learned potential PET-OMat"}, "ground_state": {"method": "r²SCAN", "program": "dft", "energy_above_hull_meV_per_atom": 0, "magnetic_order": "ferromagnetic"}, "notes_on_the_results": {"notes": ["At Eu the calculation gives a quadrupole coupling eQVzz of −9.86 mm/s, from Vzz = −7.84 at 50° to its shortest bond (to O) and η = 0.59, with Vzz in 10²¹ V/m².", "No quadrupole coupling is given as a value, since the f shell isn't half full, and this calculation can't be relied on for which of its orbitals are filled.", "No hyperfine field is given, since in our tests at Eu and Gd its contact part was 3 to 8 times the whole measured field.", "The remaining notes are on the crystal's structure and ground state.", "Its Eu has a moment of about 6 μB, which marks it as trivalent, or nearly so. The real trivalent ion has no moment in its ground state, since its orbital moment, which is left out here, cancels its spin. r²SCAN also puts its one empty majority-spin 4f level at or just above the Fermi level, which closes any real gap or makes it far too narrow.", "A distortion to a lower symmetry strains the crystal by up to 0.7% and shifts atoms by up to 0.01 Å, which is averaged out in the structure that is given."]}, "run_times": {"this_property": ["r²SCAN single point with electric field gradients (9 atoms, 360 k-points, spin-polarised): 67 s on 16 vCPUs (Intel Xeon)."]}}